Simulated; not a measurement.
{"formula": "BeGeN2", "space_group": "Pna2_1", "property": "point defect", "of": {"defect": "N on Ge's site"}, "method": {"name": "r²SCAN supercell at one k-point, searched from several starting structures in PBEsol, corrected for its size, and set against HSE06's band edges", "program": "VASP 6.6.1, with our DFT code for the band edges and the permittivity, and pydefect 0.10.1 for the correction", "known_error": "This sort of defect wasn't checked systematically, but donors' levels deeper than 0.1 eV were 0.4 eV from measured ones on average, and anion vacancies' 0.6 eV; formation energies were 0.5 eV off for Schottky and Frenkel pairs, nearly all in halides, and a like calculation of neutral oxygen vacancies was 0.8 eV off."}, "notes": ["Charges from +1 to −3 were calculated, in a supercell of 128 atoms whose images lie 11.3 Å apart. There, at one mean-value k-point, away from Γ, VASP relaxed 17 defect structures with PBEsol, and then, with r²SCAN, the best at each charge that the defect held. A relaxation stops, often at its first step in the second functional, once it is predicted to gain under 4 meV more in the first or 8 meV in the second, and that gain is counted. One that runs out of steps may have up to 50 meV left. The size correction (after Kumagai and Oba) uses a static permittivity of 8.6 to 9.8 by axis.", "The remaining notes are on the crystal's structure and ground state.", "The gap in r²SCAN is typically 20 to 30% too narrow, by our tests."], "caution": "Some of these results are doubtful; see the notes after them.", "values": {"host_band_gap_eV": 5.03, "stable_charges": null, "transition_levels": [{"charges": "+1/0", "above_valence_band_eV": 1.86, "below_conduction_band_eV": 3.16}, {"charges": "0/-1", "above_valence_band_eV": 2.95, "below_conduction_band_eV": 2.08}, {"charges": "-1/-2", "above_valence_band_eV": 3.41, "below_conduction_band_eV": 1.62}, {"charges": "-2/-3", "above_valence_band_eV": null, "below_conduction_band_eV": null}], "formation_energy_with_fermi_level_at_valence_band_top_eV": {"+1": 5.65, "0": 7.51, "-1": 10.46, "-2": 13.87, "-3": 18.31}, "formation_energy_with_fermi_level_in_mid_gap_eV": 7.51, "growth_for_these_energies": {"chemical_potentials_from_elements_at_0_K_eV": {"N": -0.77, "Ge": 0.0}, "in_equilibrium_with": ["elemental Ge", "solid Be₃N₂ from the Materials Project"]}, "unpaired_electrons": {"+1": 0, "0": 1, "-1": 0, "-2": 1, "-3": 0}, "capture_of_a_carrier": {"charge_before": -1, "captures": "hole", "zero_phonon_line_eV": 2.95, "relaxation_energy_eV": 0.57, "mean_phonon_energy_meV": 72, "huang_rhys_factor": 7.9, "classical_barrier_to_nonradiative_capture_eV": 2.51, "emission_peak_if_radiative_eV": 2.39, "emission_width_at_300_K_eV": 0.51}}, "structure": {"cell": {"a": 5.144, "b": 5.906, "c": 4.838}, "sites": [["Be", "4a", 0.0803, 0.1251, 0], ["Ge", "4a", 0.09, 0.6246, -0.0002], ["N", "4a", 0.0739, 0.1171, 0.366], ["N", "4a", 0.0892, 0.6326, 0.3856]], "relaxed_in": "r²SCAN", "starting_structure": "a calculated one from the Materials Project"}, "ground_state": {"method": "r²SCAN", "program": "our DFT code", "energy_above_hull_meV_per_atom": 0, "magnetic_order": "none"}, "notes_on_the_results": {"notes": ["Aligned by the mean electrostatic potential, HSE06's valence-band top lies 0.60 eV below r²SCAN's, and its conduction-band bottom 0.24 eV above r²SCAN's, whose gap is 4.18 eV with the supercell's settings. Unless it is said below, a deep level stays put while those edges move, so its depth changes by that edge's shift.", "At a charge of +1, it has 4 N at 1.52 to 1.58 Å, where Ge had 4 N at 1.86 Å. At a charge of 0, with one unpaired electron and 79% of the atoms' spin on two N, it has 3 N at 1.47 to 1.49 Å, where Ge had 4 N at 1.86 Å (of which 1 N is now 2.34 Å away), and lies 0.3 Å off the site. At a charge of −1, it has 3 N at 1.44 to 1.51 Å, where Ge had 4 N at 1.86 Å (of which 1 N is now 2.58 Å away), and lies 0.4 Å off the site. At a charge of −2, with one unpaired electron and 67% of the atoms' spin on one N, it has 2 N at 1.48 Å, where Ge had 4 N at 1.86 Å (of which 2 N are now 2.48 to 2.58 Å away), and lies 0.4 Å off the site. At a charge of −3, it has 2 N at 1.51 to 1.63 Å, where Ge had 4 N at 1.86 Å (of which 2 N are now 2.56 to 2.86 Å away), and lies 0.8 Å off the site.", "By these energies the crystal can't form from N₂ at 1000 K and 1 bar (−1.03 eV for N), so the growth that needs the least of that gas is taken, whether or not it is the best.", "At a charge of −1 the defect can capture a hole from the valence-band top, which frees 2.95 eV. The atoms then move, by 1.5 amu^½ Å in mass-weighted distance, and give 0.57 eV to phonons, so the emission peaks at 2.39 eV. Of that relaxation, 0.17 eV is the correction for the cell's size, mostly for the ions' polarisation beyond it. The motion and its forces are only those within the cell. By the forces that set off that motion, the phonons' mean energy is 72 meV, and so the Huang–Rhys factor is 7.9. That makes the band 0.47 eV wide at half its height in the cold, and 0.51 eV at 300 K. The two states' parabolas cross 2.5 eV up, which is the classical barrier to capture without light. Any error in HSE06's gap passes into these energies. Stiff modes rule the phonons' mean energy, so the Huang–Rhys factor is a lower bound. In our tests in GaN, this method's emission peaks were 0.15 to 0.9 eV too low.", "A separate search, for the crystal's doping limits, found this defect lower, with a formation energy at the valence-band top of 22.21 eV at a charge of −4 and 26.93 eV at −5. So which charges are stable isn't settled, nor is any level or energy that this undercuts.", "These numbers aren't settled, and are only for information. The charges that came out stable are +1, 0, −1, −2 and −3. Counted from the valence-band top, the runs put the level (−2/−3) at 4.44 eV.", "The size correction reaches 2.0 eV, so the energy at a charge of −3 is less sure. Only the nearest neighbours are listed, so longer bonds may be left out. HSE06 often makes so wide a gap too narrow, by a few tenths of an eV or, in the widest, by over 2 eV, so levels may lie further from one edge or both than is given, and one just inside the true gap may be missed. The edges' error also passes into the formation energies of charged states, and of those with a shallow or localised carrier."]}, "run_times": {"this_property": ["Our DFT code, r²SCAN single point (16 atoms, 72 k-points): 6 s on 4 vCPUs (AMD EPYC).", "Our DFT code, HSE06 single point (16 atoms, 36 k-points): 20 s on 16 vCPUs (AMD EPYC).", "Our DFT code, r²SCAN single point with band energies (16 atoms, 128 k-points, bands at 4 k-points): 9 s on 4 vCPUs (AMD EPYC).", "Our DFT code, r²SCAN DFPT Γ-point phonons, permittivity and Born charges with their ground state (16 atoms, 72 k-points, further k-points of its own for the field's response): 29 s on 16 vCPUs (AMD EPYC).", "pydefect, finite-size charge corrections, 19 runs: 2 to 4 s each on 4 vCPUs (AMD EPYC), summing to 54 s.", "Its runs, timed or not, include those on the perfect crystal, and any on an element, but not those behind its hull of competing phases."]}}